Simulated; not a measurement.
{"material": "amorphous SiO₂/largely crystalline HfO₂ with an oxide layer of 75% Sc and 25% Ge", "family": "dipole layers between amorphous silica and largely crystalline hafnia", "design": {"dopant": "Ge", "codopant": "Sc", "share": 75}, "added_cations_1e14_per_cm2": {"Ge": 1.81, "Sc": 5.44}, "method": "Learned potentials made this structure. NEP89 quenched the two films, and PET-MAD relaxed them, and then, with every mass set to 25 u, melted the middle of the stack at 5000 K, held it at 3200 K for 4.5 ps, cooled it to 1400 K in 9 ps and then to 100 K, and relaxed it. r²SCAN at 500 eV (PAW, Γ point, dipole correction) then relaxed it for up to 12 steps, towards 0.12 eV/Å. Atoms tagged 0 stayed where the potentials put them, and those tagged 2 moved as one body. The undoped stacks' and crystalline oxides' values were calculated beforehand in the DFT code, with the same PAW files. A threshold shift is the vacuum step of a blank, which is the same stack with a layer of HfO₂, less this stack's.", "check_against_measurements": "This method missed its check: for six elements, differences between mean shifts were 0.32 V off, where 0.25 was allowed and predicting no change gives 0.44. That supports a large change's direction, and not its size. The other quantities are unchecked. No measured shift was compared for Ge. Measured with Sc alone, in other stacks: −0.05 V for a whole film of its oxide, with fixed charge taken out (Adachi et al., ECS Transactions 11(4), 157, 2007).", "limits": "There is no silicon channel, gate metal or fixed charge, and the layer was put at the interface by hand. The potentials have no explicit long-range electrostatics. PET-MAD's energies favour large dipoles more than r²SCAN's do, so it probably exaggerates differences between layers. The slab's free faces can set its gap. The melt's height is fixed by an assumed volume for each oxide, which the added thickness mostly repeats.", "note": "This is one small glass. Its step scatters from glass to glass by 0.6 to 1.2 V, depending on the layer, so only the mean of many is a prediction. A state's shares are as the DFT code divides it among the atoms, and another division would give other shares.", "zero_of_the_shifts": "The blank only adds HfO₂ to HfO₂, which should shift nothing, yet its vacuum step lies 0.26 ± 0.05 V from that of the stack with no layer, for an unknown cause. So the zero of these shifts is unsure by about that much, and those from the blank were mostly more negative than the measured ones. This layer's mean shift is negative from the blank and positive from the stack with no layer, so the calculation doesn't show which way it moves a threshold.", "threshold_shift_of_all_cells_V": {"mean": -0.05, "standard_error": 0.074, "cells": 128, "mean_from_the_stack_with_no_layer": 0.215}, "r2SCAN": {"vacuum_step_hafnia_less_silica_eV": -1.192, "slab_gap_eV": 4.311, "highest_filled_state_shares": {"Si": 0.02, "O": 0.95, "Hf": 0.01, "Sc": 0.02, "Ge": 0.0}, "lowest_empty_state_shares": {"Si": 0.01, "O": 0.42, "Hf": 0.18, "Sc": 0.28, "Ge": 0.11}, "threshold_shift_V": -0.721, "largest_force_left_eV_per_angstrom": 0.094, "dopants": {"Ge": {"effective_coordination_number": 4.92, "oxygen_bond_angstrom": 1.841, "share_of_its_oxygens_on_Si": 0.2, "share_of_its_oxygens_on_Hf": 0.5}, "Sc": {"effective_coordination_number": 4.59, "oxygen_bond_angstrom": 2.064, "share_of_its_oxygens_on_Si": 0.57, "share_of_its_oxygens_on_Hf": 0.35}}, "Si_O_Si_bridges": 40, "oxygens_on_one_Si": 16, "O_O_bonds": 0}, "structure_from_the_learned_potentials": {"cell_angstrom": [10.5, 10.5, 29.0], "elements": "Si Si O O O O Si Si O Si Si Si O O Si O O O O O Si Si Si O Si Si O O Si Si O Si O O O O O Si Si O O O O O O O O O O O Si O Si O O O Si O O O Si O O O O O O O O Si Si O O O O O O O O Hf Hf O Hf Hf O O Hf O O Hf Hf O O O Hf O O O O O O O Hf O O Hf Hf Hf Hf O O Hf Hf O O O Hf Hf O O O O O O Hf O O Hf Hf O O O O Hf O O Hf O O O Hf O Hf O O Sc O Sc Sc Sc Ge O Sc O Ge O O O O O O O Sc O O", "tags": "010100010111011111010101011000001110111100011011101101011010000110011010122222112222222112211212121211111112222112212221112122121212211111221111111111111111111111111", "positions_angstrom": [[0.085, 1.847, 6.474], [1.047, 8.153, 9.489], [5.733, 1.923, 9.136], [1.44, 3.113, 11.597], [9.48, 2.924, 5.842], [9.494, 8.159, 6.414], [8.336, 3.964, 6.469], [2.136, 9.891, 11.9], [6.788, 7.422, 6.184], [1.922, 4.176, 16.58], [6.877, 1.764, 10.272], [2.858, 2.385, 11.506], [6.843, 3.628, 5.895], [0.685, 5.72, 14.617], [4.714, 8.212, 11.553], [5.499, 4.396, 17.715], [4.715, 6.858, 12.462], [8.442, 9.034, 10.453], [8.656, 5.58, 6.365], [4.737, 6.736, 15.72], [0.212, 9.227, 6.765], [0.008, 3.814, 11.534], [4.4, 2.756, 8.741], [9.428, 2.986, 12.434], [8.275, 7.118, 6.846], [8.682, 7.483, 9.966], [1.567, 9.043, 10.687], [4.267, 8.167, 5.402], [3.259, 9.254, 6.153], [3.869, 7.798, 8.521], [1.657, 8.867, 6.041], [5.261, 3.991, 6.156], [10.302, 7.209, 9.909], [7.865, 6.543, 10.953], [2.088, 7.084, 12.912], [4.216, 2.88, 5.531], [3.622, 9.179, 12.315], [3.059, 2.22, 14.568], [7.803, 3.029, 15.606], [2.201, 3.499, 15.165], [1.594, 2.156, 5.925], [10.28, 0.24, 6.278], [2.362, 7.375, 8.949], [4.63, 8.054, 9.948], [2.623, 0.809, 11.28], [8.092, 7.309, 8.466], [8.367, 1.635, 9.635], [3.674, 3.021, 10.209], [6.915, 2.919, 11.432], [3.715, 9.208, 7.723], [7.85, 3.272, 12.724], [6.582, 0.378, 11.013], [5.203, 6.975, 6.081], [6.656, 2.285, 16.49], [8.313, 3.641, 8.05], [6.272, 8.615, 11.931], [7.492, 9.684, 11.593], [0.012, 2.103, 8.075], [0.173, 5.318, 12.071], [4.516, 6.73, 7.521], [3.172, 1.799, 6.202], [5.078, 5.465, 5.456], [3.427, 1.845, 7.813], [9.859, 7.429, 13.388], [9.969, 3.758, 10.017], [3.462, 0.288, 5.645], [4.916, 3.97, 7.768], [3.512, 2.534, 13.014], [8.274, 10.044, 12.929], [9.313, 2.744, 8.943], [0.666, 6.436, 13.134], [0.502, 9.185, 8.383], [3.0, 3.584, 17.676], [4.375, 4.202, 21.785], [1.899, 2.447, 23.543], [4.708, 5.952, 23.596], [9.958, 2.444, 23.597], [1.899, 5.949, 23.543], [0.416, 0.772, 17.734], [9.532, 5.961, 18.336], [3.265, 9.448, 22.07], [7.148, 9.45, 23.541], [5.853, 7.698, 23.171], [0.601, 4.194, 23.172], [4.375, 0.7, 21.786], [1.847, 7.699, 21.584], [0.6, 7.695, 23.171], [7.714, 4.85, 13.047], [9.72, 6.366, 16.339], [0.604, 0.695, 23.172], [8.516, 9.448, 22.069], [8.234, 2.396, 19.914], [5.755, 6.117, 19.431], [9.628, 0.696, 21.785], [4.831, 2.509, 17.524], [7.098, 7.695, 21.584], [0.582, 7.643, 17.764], [1.899, 9.447, 23.543], [3.01, 9.491, 19.983], [7.149, 5.95, 23.544], [5.735, 7.931, 17.64], [5.539, 0.47, 17.664], [6.844, 4.268, 19.43], [2.311, 5.773, 16.645], [8.377, 0.645, 18.031], [1.732, 7.638, 19.466], [1.814, 4.061, 19.495], [3.264, 5.951, 22.07], [5.85, 0.698, 23.172], [4.707, 9.448, 23.596], [7.145, 2.447, 23.541], [4.312, 9.484, 18.396], [9.569, 9.476, 17.994], [9.958, 5.946, 23.594], [1.848, 4.198, 21.586], [4.836, 9.245, 15.031], [8.514, 2.445, 22.071], [8.515, 5.946, 22.069], [4.705, 2.451, 23.598], [5.743, 9.477, 19.79], [9.231, 2.497, 16.11], [0.516, 9.421, 19.485], [9.625, 4.194, 21.786], [5.775, 2.45, 19.358], [3.265, 2.45, 22.069], [7.097, 0.697, 21.585], [2.91, 0.356, 17.773], [5.85, 4.199, 23.173], [9.527, 2.381, 18.111], [7.095, 4.199, 21.587], [8.211, 6.002, 19.972], [1.848, 0.7, 21.585], [9.626, 7.697, 21.782], [6.982, 7.787, 19.491], [7.228, 9.409, 15.957], [3.065, 5.821, 19.692], [6.963, 0.708, 19.474], [2.983, 2.392, 19.96], [4.376, 7.7, 21.783], [9.958, 9.445, 23.596], [1.667, 0.729, 19.434], [0.539, 5.849, 19.64], [4.45, 6.2, 17.79], [0.581, 4.082, 17.53], [8.272, 9.486, 19.932], [1.534, 10.297, 16.183], [8.457, 7.723, 18.113], [9.841, 9.381, 13.911], [8.71, 5.899, 14.692], [3.498, 7.726, 14.19], [6.081, 8.051, 15.683], [7.675, 4.609, 15.649], [6.736, 6.52, 12.53], [1.025, 9.899, 13.038], [0.95, 6.904, 16.08], [10.125, 9.552, 15.961], [8.461, 4.231, 18.203], [1.93, 8.253, 15.458], [3.201, 7.833, 18.062], [7.443, 2.432, 14.076], [7.136, 7.188, 14.463], [2.108, 0.957, 14.792], [6.078, 0.43, 15.603], [4.37, 1.976, 15.512], [0.478, 2.488, 19.598]]}, "structure_after_r2SCAN": {"cell_angstrom": [10.5, 10.5, 29.0], "elements": "Si Si O O O O Si Si O Si Si Si O O Si O O O O O Si Si Si O Si Si O O Si Si O Si O O O O O Si Si O O O O O O O O O O O Si O Si O O O Si O O O Si O O O O O O O O Si Si O O O O O O O O Hf Hf O Hf Hf O O Hf O O Hf Hf O O O Hf O O O O O O O Hf O O Hf Hf Hf Hf O O Hf Hf O O O Hf Hf O O O O O O Hf O O Hf Hf O O O O Hf O O Hf O O O Hf O Hf O O Sc O Sc Sc Sc Ge O Sc O Ge O O O O O O O Sc O O", "tags": "010100010111011111010101011000001110111100011011101101011010000110011010122222112222222112211212121211111112222112212221112122121212211111221111111111111111111111111", "positions_angstrom": [[0.085, 1.847, 6.474], [1.058, 8.159, 9.491], [5.733, 1.923, 9.136], [1.527, 3.071, 11.66], [9.48, 2.924, 5.842], [9.494, 8.159, 6.414], [8.336, 3.964, 6.469], [2.168, 9.818, 11.952], [6.788, 7.422, 6.184], [2.171, 3.93, 16.42], [6.892, 1.668, 10.225], [2.933, 2.326, 11.496], [6.843, 3.628, 5.895], [1.061, 5.58, 14.44], [4.775, 8.151, 11.506], [5.739, 4.104, 17.573], [4.789, 6.75, 12.35], [8.529, 8.94, 10.495], [8.656, 5.58, 6.365], [4.974, 6.509, 15.516], [0.212, 9.227, 6.765], [0.082, 3.728, 11.529], [4.4, 2.756, 8.741], [9.514, 2.869, 12.411], [8.275, 7.118, 6.846], [8.738, 7.412, 9.946], [1.548, 9.043, 10.706], [4.267, 8.167, 5.402], [3.259, 9.254, 6.153], [3.869, 7.798, 8.521], [1.657, 8.867, 6.041], [5.261, 3.991, 6.156], [10.351, 7.153, 9.87], [7.945, 6.414, 10.894], [2.226, 7.05, 12.704], [4.216, 2.88, 5.531], [3.698, 9.117, 12.283], [3.388, 2.039, 14.432], [8.058, 2.826, 15.537], [2.389, 3.212, 15.022], [1.594, 2.156, 5.925], [10.28, 0.24, 6.278], [2.362, 7.375, 8.949], [4.686, 8.035, 9.908], [2.635, 0.752, 11.337], [8.092, 7.309, 8.466], [8.38, 1.594, 9.584], [3.671, 3.001, 10.188], [6.953, 2.756, 11.436], [3.715, 9.208, 7.723], [7.926, 3.109, 12.686], [6.607, 0.241, 10.891], [5.203, 6.975, 6.081], [6.973, 2.055, 16.462], [8.313, 3.641, 8.05], [6.334, 8.508, 11.907], [7.524, 9.603, 11.57], [0.012, 2.103, 8.075], [0.201, 5.246, 12.032], [4.516, 6.73, 7.521], [3.172, 1.799, 6.202], [5.078, 5.465, 5.456], [3.427, 1.845, 7.813], [10.03, 7.303, 13.374], [10.016, 3.705, 10.023], [3.462, 0.288, 5.645], [4.916, 3.97, 7.768], [3.767, 2.484, 12.898], [8.253, 10.016, 12.92], [9.313, 2.744, 8.943], [0.846, 6.363, 13.017], [0.502, 9.185, 8.383], [3.242, 3.298, 17.491], [4.744, 3.909, 21.578], [2.268, 2.154, 23.336], [5.077, 5.659, 23.389], [10.327, 2.152, 23.39], [2.268, 5.656, 23.336], [0.747, 0.51, 17.548], [9.857, 5.654, 18.138], [3.634, 9.156, 21.862], [7.517, 9.157, 23.334], [6.222, 7.405, 22.964], [0.97, 3.901, 22.965], [4.744, 0.407, 21.579], [2.217, 7.406, 21.377], [0.97, 7.402, 22.964], [7.766, 4.684, 12.977], [10.011, 6.09, 16.148], [0.973, 0.402, 22.965], [8.885, 9.155, 21.862], [8.606, 2.084, 19.718], [6.093, 5.87, 19.197], [9.997, 0.403, 21.578], [5.074, 2.22, 17.432], [7.467, 7.402, 21.377], [0.883, 7.364, 17.611], [2.268, 9.154, 23.336], [3.384, 9.228, 19.771], [7.518, 5.658, 23.337], [6.078, 7.67, 17.397], [5.851, 0.214, 17.479], [7.147, 4.008, 19.239], [2.59, 5.515, 16.5], [8.708, 0.346, 17.836], [2.078, 7.343, 19.276], [2.136, 3.789, 19.31], [3.633, 5.658, 21.863], [6.22, 0.405, 22.965], [5.076, 9.155, 23.389], [7.515, 2.154, 23.334], [4.642, 9.208, 18.167], [9.918, 9.186, 17.873], [10.328, 5.653, 23.387], [2.217, 3.905, 21.379], [5.069, 9.057, 14.945], [8.884, 2.152, 21.864], [8.884, 5.653, 21.862], [5.074, 2.158, 23.391], [6.095, 9.192, 19.558], [9.506, 2.25, 15.933], [0.888, 9.152, 19.322], [9.994, 3.901, 21.579], [6.131, 2.175, 19.217], [3.634, 2.157, 21.862], [7.467, 0.404, 21.378], [3.226, 0.069, 17.539], [6.219, 3.906, 22.966], [9.846, 2.088, 17.937], [7.464, 3.907, 21.38], [8.549, 5.716, 19.772], [2.217, 0.407, 21.378], [9.995, 7.404, 21.575], [7.322, 7.511, 19.29], [7.534, 9.229, 15.677], [3.408, 5.53, 19.514], [7.295, 0.434, 19.268], [3.369, 2.103, 19.724], [4.746, 7.407, 21.576], [10.327, 9.153, 23.389], [2.025, 0.452, 19.223], [0.871, 5.569, 19.454], [4.763, 5.923, 17.549], [0.83, 3.848, 17.363], [8.636, 9.2, 19.735], [1.816, 10.071, 15.935], [8.785, 7.442, 17.919], [9.822, 9.232, 13.905], [8.908, 5.715, 14.519], [3.698, 7.535, 14.078], [6.331, 7.876, 15.518], [7.96, 4.406, 15.553], [6.79, 6.34, 12.423], [1.053, 9.773, 13.106], [1.232, 6.667, 15.927], [10.402, 9.286, 15.846], [8.75, 3.938, 18.027], [2.222, 8.039, 15.375], [3.541, 7.538, 17.891], [7.571, 2.238, 14.03], [7.342, 6.997, 14.302], [2.6, 0.663, 14.558], [6.412, 0.277, 15.396], [4.706, 1.877, 15.376], [0.834, 2.21, 19.406]]}, "run_times": ["melt and quench of 2 cells with the learned potential PET-MAD, 64 runs (165 atoms): 1,991 to 5,880 s each on 4 vCPUs (AMD EPYC, Intel Xeon).", "r²SCAN relaxation, 128 runs (165 atoms): 129 to 1,307 s each on 16 vCPUs (AMD EPYC, Intel Xeon).", "HSE06 single point, 4 runs (165 atoms): 437 to 1,139 s each on 16 vCPUs (AMD EPYC, Intel Xeon)."]}